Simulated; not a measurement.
{"material": "monolayer InSe on Y(10-10)", "family": "contacts to monolayer semiconductors", "design": {"channel": "InSe", "contact": "Y", "face": "(10-10)"}, "system": "monolayer InSe on Y(10-10)", "channel": "InSe", "contact": "Y", "contact_structure": "hcp", "contact_face": "(10-10)", "method": "One unstrained sheet on a slab of the contact, relaxed in r²SCAN+rVV10 by our DFT code, with 0.1 eV of Gaussian smearing, from a structure that the learned potential PET-MAD had chosen and relaxed. The free sheet's HSE06 band edges, with spin–orbit shifts from r²SCAN in VASP, are placed by the electrostatic potential at the sheet's innermost atoms. The values are the cells' weighted mean.", "check_against_measurements": {"summary": "Against published spectra of 18 monolayers on clean conductors (such as those of Bruix et al.), hole barriers were 0.20 eV off (root mean square, and 0.64 at worst), and the change from one channel to another 0.13 eV off, while three monolayer transistors' electron barriers (Xing et al. and Liu et al.) were 0.16 to 0.63 eV under the calculated ones. The change from one contact to another is much less sure: in those spectra it was 0.23 eV off, no better than predicting no change (0.20), and in devices, mostly of thicker flakes that were calculated as one sheet, it was 0.34 eV off against 0.42, a gain that rests on one laboratory's series, with only 5 of 14 large calculated changes measured at half their size or more. One more measured contact gave no result, as its relaxation didn't settle. A later comparison, with one spectrum each of MoSSe, WSSe, PtTe₂, phosphorene, arsenene and PbI₂ (such as that of Sakano et al.), was worse: their hole barriers were 0.38 eV off (0.73 for phosphorene), and a change of channel 0.41 eV, against 0.73 for predicting none. Beyond those, only the dichalcogenides of Mo and W, PtSe₂, InSe and GaSe were compared. The other properties, the metallic compounds and most of the other contacts weren't.", "properties": {"electron barrier": {"bar": "missed, with an error of 0.23 eV in a change of contact in spectra, against 0.20 for predicting no change, though it met the bar in devices and, over all the spectra, for a change of channel", "least_change_taken_as_resolved": "0.45 eV"}, "hole barrier": {"bar": "missed, with an error of 0.23 eV in a change of contact in spectra, against 0.20 for predicting no change, though it met the bar in devices and, over all the spectra, for a change of channel", "least_change_taken_as_resolved": "0.45 eV"}}, "failed": {"a barrier's change between two contacts, against spectra": "an error in a change of 0.23 eV, against a bar of 0.40 and 0.20 for predicting no change, though it beat that against devices"}}, "limits": "This is an ideal, clean and static contact to an undoped sheet, unlike a metal that is evaporated straight onto one. The free sheet's edges are moved rigidly, which leaves out the contact's screening of the gap and the mixing of their states. Barriers read from transistors can be far lower. Only pure Fe, Co and Ni have spin, and no charge density wave is looked for, though a contact's free top layer can relax into one. The sheet can shift one thin slab's work function by up to about 0.3 eV.", "caution": "Some of these results are doubtful; see the notes after them.", "definitions": "The electron barrier is the sheet's conduction edge less the Fermi level, and the hole barrier the Fermi level less its valence edge. The spacing is between the two facing planes of atoms. The work of separation parts the two without letting either relax.", "free_sheet": {"structure": "GaSe type", "lattice_A": [4.007, 4.007], "ionisation_energy_eV": 6.473, "electron_affinity_eV": 4.061}, "values": {"electron_barrier_eV": 1.19, "hole_barrier_eV": 1.222, "work_function_of_slab_underside_eV": 3.434, "vacuum_level_change_on_adding_sheet_eV": 1.973, "rigid_work_of_separation_J_per_m2": 6.072, "spacing_between_outer_planes_A": 0.811}, "cells": [{"contact_thickness": "6 planes", "contact_strains": [0.0227, -0.0193], "area_A2": 166.87, "weight": 0.5, "values": {"electron_barrier_eV": 1.228, "hole_barrier_eV": 1.184, "work_function_of_slab_underside_eV": 3.422, "vacuum_level_change_on_adding_sheet_eV": 2.036, "rigid_work_of_separation_J_per_m2": 6.526, "spacing_between_outer_planes_A": 0.601}, "largest_force_eV_per_A": 0.012, "structure_from_learned_potential": {"cell_A": [[-12.021, 0.0, 0.0], [4.007, -13.881, 0.0], [0.0, 0.0, 29.581]], "symbols": ["In", "In", "Se", "Se", "In", "In", "Se", "Se", "In", "In", "Se", "Se", "In", "In", "Se", "Se", "In", "In", "Se", "Se", "In", "In", "Se", "Se", "In", "In", "Se", "Se", "In", "In", "Se", "Se", "In", "In", "Se", "Se", "In", "In", "Se", "Se", "In", "In", "Se", "Se", "In", "In", "Se", "Se", "Y", "Y", "Y", "Y", "Y", "Y", "Y", "Y", "Y", "Y", "Y", "Y", "Y", "Y", "Y", "Y", "Y", "Y", "Y", "Y", "Y", "Y", "Y", "Y", "Y", "Y", "Y", "Y", "Y", "Y", "Y", "Y", "Y", "Y", "Y", "Y", "Y", "Y", "Y", "Y", "Y", "Y", "Y", "Y", "Y", "Y", "Y", "Y"], "positions_A": [[-6.578, -10.897, 20.652], [-6.185, -9.834, 18.081], [-6.35, -8.601, 21.962], [-6.37, -9.42, 15.163], [-8.49, -7.335, 20.967], [-7.656, -7.216, 18.294], [-8.483, -5.219, 22.581], [-7.681, -5.829, 15.204], [-10.363, -4.023, 21.154], [-10.101, -4.165, 18.343], [-10.505, -1.615, 22.252], [-10.445, -2.477, 13.86], [-2.59, -10.957, 20.146], [-3.275, -10.329, 17.401], [-2.466, -8.644, 21.507], [-0.966, -7.854, 15.381], [-4.524, -7.335, 20.443], [-4.698, -7.222, 17.509], [-4.42, -5.295, 22.176], [-5.207, -3.643, 16.947], [-6.52, -4.048, 21.206], [-7.225, -4.327, 18.525], [-6.522, -1.641, 22.293], [-6.382, -0.21, 16.829], [-8.499, -0.65, 20.789], [-8.713, -1.498, 18.052], [-8.473, 1.82, 21.708], [-9.184, 1.011, 15.365], [1.419, -10.906, 20.491], [1.332, -11.944, 17.893], [1.461, -8.697, 21.904], [2.296, -8.48, 17.033], [-0.386, -7.409, 20.514], [0.3, -6.671, 17.825], [-0.497, -5.266, 22.066], [-2.338, -4.519, 15.364], [-2.52, -4.062, 20.842], [-2.534, -3.175, 18.142], [-2.433, -1.705, 22.115], [-2.496, -0.886, 15.203], [-4.541, -0.68, 20.855], [-3.959, -0.57, 18.097], [-4.679, 1.846, 21.669], [-3.743, 2.599, 15.35], [-0.438, -0.719, 20.659], [0.052, -1.496, 17.934], [-0.586, 1.714, 21.734], [-0.192, 1.824, 16.993], [-5.232, -1.722, 14.82], [0.216, -0.047, 14.941], [-4.908, -5.265, 14.692], [0.196, -3.792, 15.872], [-3.639, -8.612, 14.704], [1.776, -6.901, 14.793], [-2.416, -12.096, 14.808], [2.966, -10.34, 14.948], [0.851, -12.992, 13.191], [-5.782, -11.228, 13.165], [-2.287, -2.712, 13.137], [-8.523, -0.586, 13.213], [-1.394, -6.11, 13.227], [-7.963, -3.995, 13.228], [-0.253, -9.5, 13.234], [-6.966, -7.644, 13.16], [-6.011, 0.0, 11.288], [3.506, -12.146, 11.288], [-5.009, -3.47, 11.288], [0.501, -1.735, 11.288], [-4.007, -6.941, 11.288], [1.503, -5.205, 11.288], [-3.005, -10.411, 11.288], [2.504, -8.676, 11.288], [0.25, -11.278, 10.023], [-6.261, -9.543, 10.023], [-2.755, -0.868, 10.023], [-5.259, -13.014, 10.023], [-1.753, -4.338, 10.023], [-8.265, -2.603, 10.023], [-0.751, -7.808, 10.023], [-7.263, -6.073, 10.023], [-2.504, -12.146, 8.164], [3.005, -10.411, 8.164], [-5.51, -1.735, 8.164], [0.0, 0.0, 8.164], [-4.508, -5.205, 8.164], [1.002, -3.47, 8.164], [-3.506, -8.676, 8.164], [2.004, -6.941, 8.164], [-0.25, -9.543, 7.0], [-6.762, -7.808, 7.0], [0.751, -13.014, 7.0], [-5.76, -11.278, 7.0], [-2.254, -2.603, 7.0], [-8.766, -0.868, 7.0], [-1.252, -6.073, 7.0], [-7.764, -4.338, 7.0]]}, "structure_after_dft": {"cell_A": [[-12.021, 0.0, 0.0], [4.007, -13.881, 0.0], [0.0, 0.0, 29.581]], "symbols": ["In", "In", "Se", "Se", "In", "In", "Se", "Se", "In", "In", "Se", "Se", "In", "In", "Se", "Se", "In", "In", "Se", "Se", "In", "In", "Se", "Se", "In", "In", "Se", "Se", "In", "In", "Se", "Se", "In", "In", "Se", "Se", "In", "In", "Se", "Se", "In", "In", "Se", "Se", "In", "In", "Se", "Se", "Y", "Y", "Y", "Y", "Y", "Y", "Y", "Y", "Y", "Y", "Y", "Y", "Y", "Y", "Y", "Y", "Y", "Y", "Y", "Y", "Y", "Y", "Y", "Y", "Y", "Y", "Y", "Y", "Y", "Y", "Y", "Y", "Y", "Y", "Y", "Y", "Y", "Y", "Y", "Y", "Y", "Y", "Y", "Y", "Y", "Y", "Y", "Y"], "positions_A": [[-6.24, -11.093, 20.393], [-5.399, -9.77, 18.021], [-6.109, -8.978, 22.054], [-6.291, -9.742, 15.226], [-8.187, -7.685, 21.062], [-7.473, -7.595, 18.35], [-8.388, -5.452, 22.426], [-7.332, -6.108, 15.225], [-10.18, -4.352, 20.713], [-9.143, -4.972, 17.96], [-10.323, -2.044, 22.05], [-10.762, -2.844, 13.736], [-2.234, -11.267, 20.339], [-2.642, -11.035, 17.536], [-2.214, -8.949, 21.653], [-0.831, -8.183, 15.425], [-4.27, -7.58, 20.687], [-4.41, -7.039, 17.839], [-4.17, -5.57, 22.48], [-4.451, -3.365, 17.156], [-6.226, -4.327, 21.41], [-6.316, -4.708, 18.644], [-6.446, -1.914, 22.414], [-6.556, -0.296, 16.881], [-8.294, -1.046, 20.651], [-8.78, -2.061, 18.015], [-8.287, 1.435, 21.561], [-9.202, 0.653, 15.183], [1.635, -11.197, 20.421], [1.276, -12.43, 17.923], [1.663, -8.957, 21.788], [2.414, -8.842, 17.185], [-0.256, -7.67, 20.464], [0.049, -6.57, 17.882], [-0.208, -5.478, 21.975], [-1.853, -4.785, 15.165], [-2.386, -4.246, 21.077], [-1.85, -3.988, 18.334], [-2.239, -1.862, 22.269], [-2.498, -1.16, 15.165], [-4.402, -0.927, 21.105], [-4.366, -0.827, 18.32], [-4.353, 1.596, 21.876], [-3.7, 2.269, 15.347], [-0.283, -0.898, 20.73], [0.019, -1.398, 17.986], [-0.238, 1.6, 21.599], [-0.187, 1.309, 17.086], [-5.23, -1.798, 14.821], [0.207, -0.343, 14.839], [-4.592, -5.368, 15.024], [0.545, -3.869, 16.255], [-3.554, -8.91, 15.184], [1.97, -7.058, 15.173], [-2.474, -12.325, 14.616], [3.053, -10.653, 15.132], [0.951, -13.244, 13.13], [-5.761, -11.469, 13.099], [-2.068, -2.969, 13.105], [-8.584, -0.992, 13.082], [-1.321, -6.533, 13.157], [-7.861, -4.3, 13.26], [-0.076, -9.762, 13.23], [-6.758, -7.89, 13.163], [-6.011, 0.0, 11.217], [3.506, -12.146, 11.217], [-5.009, -3.47, 11.217], [0.501, -1.735, 11.217], [-4.007, -6.941, 11.217], [1.503, -5.205, 11.217], [-3.005, -10.411, 11.217], [2.504, -8.676, 11.217], [0.25, -11.278, 9.939], [-6.261, -9.543, 9.939], [-2.755, -0.868, 9.939], [-5.259, -13.014, 9.939], [-1.753, -4.338, 9.939], [-8.265, -2.603, 9.939], [-0.751, -7.808, 9.939], [-7.263, -6.073, 9.939], [-2.504, -12.146, 8.086], [3.005, -10.411, 8.086], [-5.51, -1.735, 8.086], [0.0, 0.0, 8.086], [-4.508, -5.205, 8.086], [1.002, -3.47, 8.086], [-3.506, -8.676, 8.086], [2.004, -6.941, 8.086], [-0.25, -9.543, 6.917], [-6.762, -7.808, 6.917], [0.751, -13.014, 6.917], [-5.76, -11.278, 6.917], [-2.254, -2.603, 6.917], [-8.766, -0.868, 6.917], [-1.252, -6.073, 6.917], [-7.764, -4.338, 6.917]]}}, {"contact_thickness": "8 planes", "contact_strains": [0.0227, -0.0193], "area_A2": 166.87, "weight": 0.5, "values": {"electron_barrier_eV": 1.152, "hole_barrier_eV": 1.26, "work_function_of_slab_underside_eV": 3.446, "vacuum_level_change_on_adding_sheet_eV": 1.91, "rigid_work_of_separation_J_per_m2": 5.617, "spacing_between_outer_planes_A": 1.021}, "largest_force_eV_per_A": 0.038, "structure_from_learned_potential": {"cell_A": [[-12.021, 0.0, 0.0], [4.007, -13.881, 0.0], [0.0, 0.0, 32.554]], "symbols": ["In", "In", "Se", "Se", "In", "In", "Se", "Se", "In", "In", "Se", "Se", "In", "In", "Se", "Se", "In", "In", "Se", "Se", "In", "In", "Se", "Se", "In", "In", "Se", "Se", "In", "In", "Se", "Se", "In", "In", "Se", "Se", "In", "In", "Se", "Se", "In", "In", "Se", "Se", "In", "In", "Se", "Se", "Y", "Y", "Y", "Y", "Y", "Y", "Y", "Y", "Y", "Y", "Y", "Y", "Y", "Y", "Y", "Y", "Y", "Y", "Y", "Y", "Y", "Y", "Y", "Y", "Y", "Y", "Y", "Y", "Y", "Y", "Y", "Y", "Y", "Y", "Y", "Y", "Y", "Y", "Y", "Y", "Y", "Y", "Y", "Y", "Y", "Y", "Y", "Y", "Y", "Y", "Y", "Y", "Y", "Y", "Y", "Y", "Y", "Y", "Y", "Y", "Y", "Y", "Y", "Y"], "positions_A": [[-12.237, -14.26, 24.044], [-11.862, -14.33, 21.241], [-12.247, -11.745, 24.926], [-11.757, -11.259, 18.484], [-14.122, -10.71, 23.362], [-14.47, -10.552, 20.512], [-14.097, -8.316, 24.524], [-12.843, -7.816, 18.575], [-16.209, -7.02, 23.553], [-16.285, -6.901, 20.669], [-16.122, -5.0, 25.292], [-17.019, -3.642, 20.129], [-8.107, -14.376, 23.524], [-7.826, -15.22, 20.753], [-8.156, -11.893, 24.543], [-8.171, -12.188, 20.026], [-10.279, -10.66, 23.487], [-10.589, -11.848, 20.986], [-10.22, -8.344, 24.697], [-9.572, -8.436, 20.143], [-12.112, -7.04, 23.363], [-11.442, -6.283, 20.645], [-12.207, -5.013, 25.07], [-13.798, -4.319, 18.619], [-14.228, -3.799, 23.889], [-14.416, -3.028, 21.138], [-14.06, -1.429, 25.111], [-14.815, -0.833, 18.369], [-4.114, -14.226, 23.892], [-4.711, -14.754, 21.096], [-4.111, -11.72, 24.79], [-5.236, -13.048, 18.45], [-6.132, -10.61, 23.484], [-5.36, -9.63, 20.95], [-6.071, -8.351, 24.901], [-6.268, -9.584, 18.359], [-8.108, -6.976, 23.85], [-7.284, -7.323, 21.113], [-8.262, -4.952, 25.554], [-7.263, -6.099, 18.404], [-10.113, -3.744, 24.068], [-9.876, -3.773, 21.221], [-10.22, -1.349, 25.197], [-8.283, -2.618, 18.428], [-6.213, -3.732, 24.343], [-7.107, -4.302, 21.746], [-6.208, -1.354, 25.484], [-6.256, 0.126, 20.097], [-5.549, -1.75, 18.072], [-0.042, 0.038, 17.77], [-4.503, -5.231, 17.867], [0.956, -3.462, 18.234], [-3.515, -8.714, 18.011], [2.035, -6.948, 17.765], [-2.501, -12.174, 17.716], [3.006, -10.358, 18.073], [0.74, -12.968, 16.325], [-5.742, -11.336, 16.328], [-2.251, -2.641, 16.394], [-8.792, -0.89, 16.35], [-1.252, -6.064, 16.448], [-7.776, -4.337, 16.357], [-0.241, -9.492, 16.406], [-6.742, -7.816, 16.306], [-6.011, 0.0, 14.482], [3.506, -12.146, 14.482], [-5.009, -3.47, 14.482], [0.501, -1.735, 14.482], [-4.007, -6.941, 14.482], [1.503, -5.205, 14.482], [-3.005, -10.411, 14.482], [2.504, -8.676, 14.482], [0.25, -11.278, 13.224], [-6.261, -9.543, 13.224], [-2.755, -0.868, 13.224], [-5.259, -13.014, 13.224], [-1.753, -4.338, 13.224], [-8.265, -2.603, 13.224], [-0.751, -7.808, 13.224], [-7.263, -6.073, 13.224], [-2.504, -12.146, 11.189], [3.005, -10.411, 11.189], [-5.51, -1.735, 11.189], [0.0, 0.0, 11.189], [-4.508, -5.205, 11.189], [1.002, -3.47, 11.189], [-3.506, -8.676, 11.189], [2.004, -6.941, 11.189], [-0.25, -9.543, 10.044], [-6.762, -7.808, 10.044], [0.751, -13.014, 10.044], [-5.76, -11.278, 10.044], [-2.254, -2.603, 10.044], [-8.766, -0.868, 10.044], [-1.252, -6.073, 10.044], [-7.764, -4.338, 10.044], [-3.005, -10.411, 8.102], [2.504, -8.676, 8.102], [-6.011, 0.0, 8.102], [3.506, -12.146, 8.102], [-5.009, -3.47, 8.102], [0.501, -1.735, 8.102], [-4.007, -6.941, 8.102], [1.503, -5.205, 8.102], [-0.751, -7.808, 7.0], [-7.263, -6.073, 7.0], [0.25, -11.278, 7.0], [-6.261, -9.543, 7.0], [-2.755, -0.868, 7.0], [-5.259, -13.014, 7.0], [-1.753, -4.338, 7.0], [-8.265, -2.603, 7.0]]}, "structure_after_dft": {"cell_A": [[-12.021, 0.0, 0.0], [4.007, -13.881, 0.0], [0.0, 0.0, 32.554]], "symbols": ["In", "In", "Se", "Se", "In", "In", "Se", "Se", "In", "In", "Se", "Se", "In", "In", "Se", "Se", "In", "In", "Se", "Se", "In", "In", "Se", "Se", "In", "In", "Se", "Se", "In", "In", "Se", "Se", "In", "In", "Se", "Se", "In", "In", "Se", "Se", "In", "In", "Se", "Se", "In", "In", "Se", "Se", "Y", "Y", "Y", "Y", "Y", "Y", "Y", "Y", "Y", "Y", "Y", "Y", "Y", "Y", "Y", "Y", "Y", "Y", "Y", "Y", "Y", "Y", "Y", "Y", "Y", "Y", "Y", "Y", "Y", "Y", "Y", "Y", "Y", "Y", "Y", "Y", "Y", "Y", "Y", "Y", "Y", "Y", "Y", "Y", "Y", "Y", "Y", "Y", "Y", "Y", "Y", "Y", "Y", "Y", "Y", "Y", "Y", "Y", "Y", "Y", "Y", "Y", "Y", "Y"], "positions_A": [[-12.143, -14.29, 24.057], [-11.792, -14.268, 21.216], [-12.217, -11.771, 24.887], [-11.773, -11.252, 18.464], [-14.122, -10.731, 23.36], [-14.481, -10.633, 20.551], [-14.097, -8.354, 24.557], [-12.869, -7.865, 18.545], [-16.165, -7.016, 23.555], [-15.999, -6.719, 20.706], [-16.159, -5.02, 25.34], [-17.1, -3.796, 20.242], [-8.088, -14.373, 23.544], [-7.966, -15.289, 20.814], [-8.142, -11.866, 24.521], [-8.227, -12.21, 20.108], [-10.24, -10.596, 23.496], [-10.68, -11.734, 21.034], [-10.226, -8.258, 24.653], [-9.601, -8.442, 20.224], [-12.198, -7.022, 23.306], [-11.526, -6.294, 20.594], [-12.237, -5.085, 25.16], [-13.838, -4.331, 18.627], [-14.217, -3.81, 24.04], [-14.599, -3.045, 21.329], [-14.022, -1.418, 25.191], [-14.829, -0.823, 18.406], [-4.158, -14.228, 23.907], [-4.798, -14.75, 21.115], [-4.158, -11.723, 24.727], [-5.209, -13.024, 18.464], [-6.161, -10.652, 23.317], [-5.266, -9.399, 20.975], [-6.082, -8.37, 24.8], [-6.28, -9.586, 18.378], [-8.09, -6.89, 23.99], [-7.325, -7.281, 21.114], [-8.26, -4.935, 25.729], [-7.244, -6.097, 18.434], [-10.143, -3.759, 24.23], [-10.088, -3.758, 21.402], [-10.218, -1.33, 25.273], [-8.286, -2.618, 18.436], [-6.244, -3.78, 24.377], [-7.311, -4.245, 21.844], [-6.186, -1.348, 25.396], [-6.25, 0.1, 20.193], [-5.534, -1.789, 18.182], [0.008, 0.024, 17.872], [-4.51, -5.253, 17.838], [0.946, -3.474, 18.452], [-3.54, -8.721, 18.1], [2.069, -6.936, 17.829], [-2.513, -12.184, 17.774], [2.99, -10.378, 18.132], [0.746, -12.982, 16.305], [-5.759, -11.336, 16.287], [-2.243, -2.638, 16.396], [-8.756, -0.892, 16.33], [-1.238, -6.052, 16.417], [-7.777, -4.328, 16.328], [-0.22, -9.484, 16.327], [-6.739, -7.826, 16.276], [-6.011, 0.0, 14.449], [3.506, -12.146, 14.449], [-5.009, -3.47, 14.449], [0.501, -1.735, 14.449], [-4.007, -6.941, 14.449], [1.503, -5.205, 14.449], [-3.005, -10.411, 14.449], [2.504, -8.676, 14.449], [0.25, -11.278, 13.189], [-6.261, -9.543, 13.189], [-2.755, -0.868, 13.189], [-5.259, -13.014, 13.189], [-1.753, -4.338, 13.189], [-8.265, -2.603, 13.189], [-0.751, -7.808, 13.189], [-7.263, -6.073, 13.189], [-2.504, -12.146, 11.158], [3.005, -10.411, 11.158], [-5.51, -1.735, 11.158], [0.0, 0.0, 11.158], [-4.508, -5.205, 11.158], [1.002, -3.47, 11.158], [-3.506, -8.676, 11.158], [2.004, -6.941, 11.158], [-0.25, -9.543, 9.983], [-6.762, -7.808, 9.983], [0.751, -13.014, 9.983], [-5.76, -11.278, 9.983], [-2.254, -2.603, 9.983], [-8.766, -0.868, 9.983], [-1.252, -6.073, 9.983], [-7.764, -4.338, 9.983], [-3.005, -10.411, 8.076], [2.504, -8.676, 8.076], [-6.011, 0.0, 8.076], [3.506, -12.146, 8.076], [-5.009, -3.47, 8.076], [0.501, -1.735, 8.076], [-4.007, -6.941, 8.076], [1.503, -5.205, 8.076], [-0.751, -7.808, 6.95], [-7.263, -6.073, 6.95], [0.25, -11.278, 6.95], [-6.261, -9.543, 6.95], [-2.755, -0.868, 6.95], [-5.259, -13.014, 6.95], [-1.753, -4.338, 6.95], [-8.265, -2.603, 6.95]]}}], "notes_on_the_results": {"notes": ["in the first cell, the contact's top atoms have rearranged, by up to 1.22 Å over the learned potential's relaxation and DFT's, while the slab's underside was held flat, so the barriers and the step in the vacuum level include any change that this makes in the contact", "in the first cell, the atoms of the sheet's lowest plane lie from −1.39 to 2.05 Å over the contact's top plane, and the barriers are means over places that differ by up to 0.28 eV", "in the second cell, the contact's top atoms have rearranged, by up to 0.43 Å over the learned potential's relaxation and DFT's, while the slab's underside was held flat, so the barriers and the step in the vacuum level include any change that this makes in the contact", "in the second cell, the atoms of the sheet's lowest plane lie from 0.36 to 2.22 Å over the contact's top plane, and the barriers are means over places that differ by up to 0.37 eV", "a bond in the sheet has changed by over 10%, so the barriers only say where the free sheet's edges would lie"]}, "run_times": ["starting structure from the learned potential PET-MAD, 2 runs (96 to 112 atoms): 82 to 132 s each on 16 vCPUs (AMD EPYC).", "r²SCAN+rVV10 relaxation in our DFT code, 3 runs (96 to 112 atoms): 531 to 4,406 s each on 60 vCPUs (AMD EPYC, Intel Xeon).", "r²SCAN+rVV10 single point in our DFT code, 2 runs (96 to 112 atoms): 132 to 177 s each on 60 vCPUs (AMD EPYC, Intel Xeon).", "r²SCAN+rVV10 single points on the whole and its two parts in our DFT code, 2 runs (96 to 112 atoms): 360 to 444 s each on 60 vCPUs (AMD EPYC, Intel Xeon)."]}